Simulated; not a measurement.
{"formula": "BaCo(AsO4)2", "space_group": "R-3", "property": "electric field gradients and quadrupole couplings", "method": {"name": "r²SCAN+U (U = 2.3 eV on Co)", "program": "dft", "known_error": "In our tests on 74 crystals, none a known magnet or with a U, 83 quadrupole couplings lay typically 10% from the measured ones, but small ones can be far off, and in four salts with nearly degenerate d orbitals Fe's Mössbauer splittings were mostly 1.6 to 3 times too large."}, "notes": ["The gradients are for atoms at rest. Vzz is the tensor's principal value of largest size. A coupling is the size of eQVzz/h, for the isotope's tabulated quadrupole moment Q (Stone, IAEA, INDC(NDS)-0833, 2021). A site's number counts its element's sites in the structure's order.", "The gradients are those of the magnetic state, whose order, uneven filling of the orbitals or slight distortion can give a site a gradient or an asymmetry that the structure's symmetry forbids. Where it makes a site's atoms differ, the largest is given. An NQR line leaves out the hyperfine field of that order, which would split it.", "The remaining notes are on the crystal's structure and ground state.", "In our tests on oxides, the gap in r²SCAN with a U missed measured ones by 0.5 eV on average, and was about as often too wide as too narrow.", "r²SCAN+U can choose the wrong magnetic order, or give one to a crystal that really has none."], "caution": "Some of these results are doubtful; see the notes after them.", "structure": {"cell": {"a": 4.839, "c": 23.159}, "sites": [["Ba", "3a", 0, 0, 0], ["Co", "3b", 0, 0, 0.5], ["As", "6c", 0, 0, 0.2324], ["O", "6c", 0, 0, 0.3046], ["O", "18f", 0.0044, 0.3143, 0.4529]], "relaxed_in": "r²SCAN+U (U = 2.3 eV on Co)", "starting_structure": "a calculated one from the Alexandria database"}, "values": {"sites": {"Ba": {"Vzz_1e21_V_per_m2": 14.4, "asymmetry": 0.0, "isotope": "137Ba", "quadrupole_coupling_size_MHz": 82.4, "highest_NQR_line_MHz": 41.2}, "Co": {"Vzz_1e21_V_per_m2": 13.2, "asymmetry": 0.01, "isotope": "59Co", "quadrupole_coupling_size_MHz": 135, "highest_NQR_line_MHz": 28.8}, "As": {"Vzz_1e21_V_per_m2": -3.77, "asymmetry": 0.0, "Vzz_axis": "along c (towards a neighbouring O)", "isotope": "75As", "quadrupole_coupling_size_MHz": 28.3, "highest_NQR_line_MHz": 14.2}, "O1": {"Vzz_1e21_V_per_m2": 12.2, "asymmetry": 0.0, "isotope": "17O", "quadrupole_coupling_size_MHz": 7.56, "highest_NQR_line_MHz": 2.27}, "O2": {"Vzz_1e21_V_per_m2": 13.7, "asymmetry": 0.84, "isotope": "17O", "quadrupole_coupling_size_MHz": 8.46, "highest_NQR_line_MHz": 2.3}}}, "ground_state": {"method": "r²SCAN+U", "program": "dft", "energy_above_hull_meV_per_atom": 89, "magnetic_order": "antiferromagnetic"}, "notes_on_the_results": {"notes": ["By Löwdin's projections, As's p orbital along the axis of Vzz holds 0.67 electrons, and the two across it 0.66 each on average. These counts move charge from anions to cations, so they compare only between sites with like neighbours, and to about 0.03 electron. In our tests an imbalance of under 0.2 electron followed the gradient poorly.", "Where the asymmetry is near 1, Vzz's sign and axis say little.", "The remaining notes are on the crystal's structure and ground state.", "The electrons with a U may settle in several states, and this is the lowest that a search found in this cell."]}, "run_times": {"this_property": ["r²SCAN+U single point with electric field gradients (24 atoms, 128 k-points, spin-polarised): 46 s on 16 vCPUs (AMD EPYC).", "r²SCAN+U single point (24 atoms, 128 k-points, spin-polarised): 61 s on 16 vCPUs (AMD EPYC).", "Together these used 29 vCPU-minutes."]}}